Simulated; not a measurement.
{"formula": "Lu3Mg2CrS8", "space_group": "R-3m", "property": "refractive index and optical absorption", "method": {"name": "r²SCAN by independent particles, moved to HSE06's gap, without excitons, local fields, phonons or spin–orbit coupling", "program": "dft", "known_error": "We have no test on magnets, and in our tests on 54 other crystals with direct gaps over 1.2 eV, it missed the refractive index measured below the gap by 3% on average."}, "notes": ["In a magnet one shift for all transitions is crude, and those within an ion's own shell, which colour many such crystals, are missing.", "HSE06 can open a false gap in a magnetic chalcogenide, pnictide or intermetallic compound of V, Cr, Fe, Co or Ni that is really a metal, or make a real gap far too wide: in one of our tests three times the measured one.", "The onsets share the error of HSE06's gap. In our tests on 44 magnetic insulators of 3d metals, HSE06 missed the measured gap, mostly an edge of absorption, by 0.7 eV on average, and was usually too wide.", "The remaining notes are on the crystal's structure and ground state.", "r²SCAN can choose the wrong magnetic order, or give one to a crystal that really has none."], "caution": "The crystal's structure or ground state is in some doubt; see the notes after the results.", "structure": {"cell": {"a": 7.644, "c": 18.498}, "sites": [["Lu", "9d", 0.5, 0, 0.5], ["Mg", "6c", 0, 0, 0.3744], ["Cr", "3a", 0, 0, 0], ["S", "6c", 0, 0, 0.2442], ["S", "18h", 0.1531, 0.8469, 0.079]], "relaxed_in": "r²SCAN", "starting_structure": "a calculated one from the Materials Project"}, "values": {"refractive_index_at_long_wavelengths": 2.34, "electronic_permittivity": 5.46, "refractive_index_at_589_nm": 2.48, "refractive_index_at_589_nm_by_polarisation": {"across c": 2.47, "along c": 2.5}, "birefringence_at_long_wavelengths": 0.018, "birefringence_at_589_nm": 0.03, "abbe_number": null, "onset_of_direct_absorption_at_1_per_μm_eV": 2.77, "onset_above_band_gap_eV": 0.34, "onset_of_direct_absorption_at_10_per_μm_eV": 3.09, "direct_absorption_at_589_nm_per_μm": 0, "efficiency_of_an_ideal_solar_cell_0.5_μm_thick_by_direct_absorption_percent": 6.6}, "ground_state": {"method": "r²SCAN", "program": "dft", "energy_above_hull_meV_per_atom": 38, "magnetic_order": "antiferromagnetic"}, "notes_on_the_results": {"notes": ["Every transition is moved up by 0.73 eV, which makes the least direct gap 2.74 eV, as in HSE06. The band gap in HSE06 is 2.43 eV, and without phonons nothing is absorbed between the two.", "The transition across r²SCAN's least direct gap is weak: its Kane energy 2|p|²/m is 0.01 eV, as a mean over polarisations (0.02 across c and 0.00 along c). The first transition at that point whose mean Kane energy is 1 eV or more lies 1.56 eV higher.", "The polarisations' onsets lie close together: their spread, from where one reaches 1 per μm to where all do, is 0.01 eV.", "Up to 10 eV, the mean ε₂, smoothed by 0.1 eV, has peaks of 1.6 at 3.2 eV, 6.6 at 4.6 eV and 7.2 at 7.9 eV.", "The mean index rises by 0.1473 from 656 to 486 nm, for an Abbe number of 10.0, which doesn't count, since the crystal absorbs at or near those wavelengths.", "Sunlight (AM1.5G) offers 7.1 mA/cm² above the band gap of 2.43 eV, of which a film 500 nm thick on a mirror, with no reflection at its front, absorbs 3.4 by direct transitions. With only the radiative loss of a perfect absorber with that gap, a film's efficiency would be 6.6%. With so indirect a gap a real film also absorbs with a phonon's help, as silicon does, and could be far more efficient.", "The remaining notes are on the crystal's structure and ground state.", "Without a U, the gap in r²SCAN of a compound with moments on an open d shell can be several times too narrow."]}, "run_times": {"this_property": ["HSE06 single point with band energies (28 atoms, 16 k-points, bands at 2 k-points, spin-polarised): 57 s on 32 vCPUs (AMD EPYC).", "r²SCAN single point with independent-particle optics (28 atoms, 64 k-points, 314 bands, k·p interpolation between the k-points, spin-polarised): 1.7 min on 16 vCPUs (Intel Xeon).", "r²SCAN single point with independent-particle optics (28 atoms, 64 k-points, 1 k-point for the optics, 87 empty bands, spin-polarised): 47 s on 16 vCPUs (Intel Xeon).", "Together these used 71 vCPU-minutes."]}}